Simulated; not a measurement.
{"formula": "Zn5SeS4", "space_group": "P3m1", "property": "lattice thermal conductivity", "of": {"temperature_K": 600}, "method": {"name": "the phonons' Boltzmann equation with three-phonon, four-phonon and isotope scattering, and wave-like tunnelling between branches, on forces from r²SCAN", "program": "The DFT code, phono3py 4.13 and FourPhonon 1.3, with our own scripts for the force constants", "known_error": "In our test of r²SCAN near 300 K on 7 crystals with such strongly damped phonons, it was typically a factor of 1.4 from the measured value, and mostly too low."}, "notes": ["Se and S are ordered here on sites with like surroundings, over which a real sample may mix them at random. The conductivity is the ordered model's. Scattering by disorder is left out, so the disordered alloy's may be several times lower, above all where it mixes unlike masses.", "The conductivity is a mean over directions, for the perfect lattice as it is at 0 K, whether or not that survives to this temperature.", "The force constants were fitted to the forces in 70 randomly displaced supercells, with Born charges found by perturbation theory with r²SCAN.", "The strongest bonds set the cubic forces' share, which says little of a loosely held atom.", "The carriers' medians are weighted by the heat that each mode carries, and that of the free path needn't be the product of the other two. These medians follow whichever modes still carry the heat, so more scattering can raise them.", "Branches are counted from the lowest at each wavevector.", "The phonons' mesh has 363 wavevectors, and a listed mode's share of the heat is that of all its equivalent wavevectors together. The modes nearest Γ also stand for the longer waves that the mesh misses, so their shares, and those of the lowest frequencies, depend on the mesh. The four-phonon rates are sampled at random, so the lifetime and share of a mode that is scattered mostly that way can be far off.", "Tunnelling between branches is in the conductivity, and is left out of the shares of the heat and of the medians.", "This cell is nearly made up of copies of a smaller one, whose branches it folds together, so tunnelling's share isn't settled. In our test, on structures that a learned potential relaxed and with its forces, practically pure MgO, Si and AlN in cells of 16 to 64 atoms got 11 to 25% less conductivity than in their own cells, and up to 22% of it counted as tunnelling, against under 1%.", "An element's sites are numbered in the order in which the structure lists them.", "Wavevectors q are in the reciprocal axes of the conventional cell.", "The remaining notes are on the crystal's structure and ground state.", "The gap in r²SCAN is typically 20 to 30% too narrow, by our tests."], "caution": "Some of these results are doubtful; see the notes after them.", "values": {"conductivity_W_per_m_K": 8.2, "conductivity_by_axis_W_per_m_K": {"a": 9.0, "b": 9.0, "c": 6.7}, "isotopically_pure_conductivity_W_per_m_K": 8.4, "conductivity_in_100_nm_grains_W_per_m_K": 4.0, "conductivity_by_axis_within_one_100_nm_grain_W_per_m_K": {"a": 4.6, "b": 4.6, "c": 2.7}, "frequency_below_which_heat_is_carried_in_100_nm_grains_cm-1": {"50%": 61, "90%": 129}, "percent_of_heat_by_the_lowest_three_branches_in_100_nm_grains": 25, "lattice_thermal_diffusivity_mm2_per_s": 4.1, "isochoric_heat_capacity_MJ_per_m3_K": 2.0, "heat_carriers": {"median_free_path_nm": 140, "median_speed_km_per_s": 2.5, "median_lifetime_ps": 43, "percent_of_heat_capacity_that_carries_half_the_heat": 0.53}, "frequency_below_which_heat_is_carried_cm-1": {"50%": 48, "90%": 99}, "percent_of_heat_by_frequency_cm-1": {"0 to 40": 38, "40 to 60": 34, "60 to 80": 12, "80 to 100": 6, "100 to 120": 3, "120 to 140": 3, "over 140": 3}, "percent_of_heat_by_branch": {"1": 15, "2": 17, "3": 8, "4": 8, "5": 7, "6": 3, "7 to 60": 42}, "modes_that_carry_the_most_heat": [{"branch": 7, "at": "q = (1/11, 0, 0)", "equivalent_wavevectors": 6, "frequency_cm-1": 48, "speed_km_per_s": 4.7, "lifetime_ps": 63, "percent_of_heat": 6.9}, {"branch": 2, "at": "q = (1/11, 0, 1/3)", "equivalent_wavevectors": 6, "frequency_cm-1": 26, "speed_km_per_s": 2.7, "lifetime_ps": 130, "percent_of_heat": 4.0}, {"branch": 2, "at": "q = (0, 1/11, 1/3)", "equivalent_wavevectors": 6, "frequency_cm-1": 26, "speed_km_per_s": 2.6, "lifetime_ps": 130, "percent_of_heat": 3.8}, {"branch": 1, "at": "q = (1/11, 0, 0)", "equivalent_wavevectors": 6, "frequency_cm-1": 23, "speed_km_per_s": 2.5, "lifetime_ps": 100, "percent_of_heat": 3.2}, {"branch": 2, "at": "q = (1/11, 0, 0)", "equivalent_wavevectors": 6, "frequency_cm-1": 24, "speed_km_per_s": 2.4, "lifetime_ps": 110, "percent_of_heat": 3.2}, {"branch": 1, "at": "q = (0, 1/11, 1/3)", "equivalent_wavevectors": 6, "frequency_cm-1": 25, "speed_km_per_s": 2.3, "lifetime_ps": 120, "percent_of_heat": 2.9}, {"branch": 5, "at": "q = (0, 0, 1/3)", "equivalent_wavevectors": 2, "frequency_cm-1": 20, "speed_km_per_s": 5.7, "lifetime_ps": 190, "percent_of_heat": 2.9}, {"branch": 1, "at": "q = (1/11, 0, 1/3)", "equivalent_wavevectors": 6, "frequency_cm-1": 25, "speed_km_per_s": 2.4, "lifetime_ps": 110, "percent_of_heat": 2.7}], "heat_capacity_weighted_anharmonic_linewidth_percent_of_frequency": 4.1, "cubic_forces_at_classical_thermal_displacements_percent_of_harmonic": 29, "four_phonon_percent_of_heat_carrying_phonons_scattering": 23, "tunnelling_percent_of_conductivity": null}, "structure": {"cell": {"a": 3.845, "c": 31.56}, "sites": [["Zn", "1a", 0, 0, 0], ["Zn", "1a", 0, 0, 0.1965], ["Zn", "1a", 0, 0, 0.3933], ["Zn", "1a", 0, 0, 0.59], ["Zn", "1a", 0, 0, 0.7951], ["Zn", "1b", "1/3", "2/3", 0.0982], ["Zn", "1b", "1/3", "2/3", 0.2949], ["Zn", "1b", "1/3", "2/3", 0.4916], ["Zn", "1b", "1/3", "2/3", 0.688], ["Zn", "1b", "1/3", "2/3", 0.8929], ["Se", "1a", 0, 0, 0.7173], ["Se", "1a", 0, 0, 0.9222], ["S", "1a", 0, 0, 0.1224], ["S", "1a", 0, 0, 0.3191], ["S", "1a", 0, 0, 0.5158], ["S", "1b", "1/3", "2/3", 0.024], ["S", "1b", "1/3", "2/3", 0.2208], ["S", "1b", "1/3", "2/3", 0.4175], ["S", "1b", "1/3", "2/3", 0.6142], ["S", "1b", "1/3", "2/3", 0.8191]], "relaxed_in": "r²SCAN", "starting_structure": "a calculated one from the Alexandria database"}, "ground_state": {"method": "r²SCAN", "program": "dft", "energy_above_hull_meV_per_atom": 11, "magnetic_order": "none"}, "notes_on_the_results": {"notes": ["The conductivity would be 32% higher without four-phonon scattering, and 1% lower in the relaxation-time approximation.", "Our own correction for the longest sound waves, which phono3py's mesh samples poorly, gives 11% of the conductivity.", "The grains' walls are taken to scatter every phonon. The conductivity in grains includes 0.28 W/(m K) of tunnelling, which was calculated again with the walls' scattering added to the modes' widths. The values by axis within one grain include tunnelling.", "Tunnelling isn't calculated again for the mean values without four-phonon scattering and with one isotope of each element, but is held at 0.27 W/(m K).", "By the fitted force constants, the lowest optical mode at Γ is 26 cm⁻¹, moving the atoms mostly perpendicular to c, with 61% of its kinetic energy on Zn (13% on Zn7 and 10% on Zn5), 22% on S and 17% on Se; and the lowest mode of the waves that double the cell, at A, is 13 cm⁻¹, moving the atoms mostly perpendicular to c, with 57% of its kinetic energy on Zn (12% on Zn5 and 11% on Zn9), 26% on Se (14% on Se1 and 12% on Se2) and 17% on S. Under 40 cm⁻¹ the fit can be off by tens of cm⁻¹, and can hide a weak instability. A mode can be low because its atoms are heavy, so these shares needn't show which atom is held most loosely.", "At 600 K its phonons are strongly damped. Heat then also shifts their frequencies, which is left out, and can change the value by a third or more.", "In its harmonic spectrum, by frozen waves, a mode at Γ or on the zone's boundary is too soft, beside the calculation's noise, to be sure of its frequency or that it's real.", "The remaining notes are on the crystal's structure and ground state.", "Another structure of this formula, one from the Materials Project in space group I-4m2, lies 5 meV per atom below the crystal."]}, "run_times": {"this_property": ["Drawing of randomly displaced supercells: 3 s on 4 vCPUs (AMD EPYC).", "r²SCAN single point, 74 runs: from 14 s (60 atoms, 9 k-points) to 49 s (100 atoms, 12 k-points) on 16 vCPUs (AMD EPYC), summing to 33 min.", "r²SCAN DFPT permittivity and Born charges with their ground state (20 atoms, 49 k-points, further k-points of its own for the field's response): 54 s on 16 vCPUs (AMD EPYC).", "phono3py and FourPhonon, phonon Boltzmann transport with three-phonon scattering and randomly sampled four-phonon processes, after a fit of force constants to given forces (20 atoms, 363 three-phonon q-points): 5.5 min on 16 vCPUs (Intel Xeon).", "Together these used 10 vCPU-hours."]}}